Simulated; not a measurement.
{"formula": "Sr2MgMoO6", "space_group": "I4/m", "property": "phonon spectrum", "method": {"name": "harmonic phonons by finite displacements in r²SCAN", "program": "The DFT code for the forces and phonopy 4.13 for the interpolation, with our own scripts for the force constants and sums", "known_error": "In our tests of r²SCAN on insulators without moments, the highest optical frequency at Γ, without any longitudinal shift, was typically 1.3% from the measured one (91 crystals) and the entropy at 298 K 1.2% (62), with nine in ten within about 6 and 4%, but one soft polar mode was 30% too low."}, "notes": ["The force constants are from frozen waves at 4 distinct wavevectors, on a superlattice that is at least 11 Å across.", "The LO–TO splitting is from Born charges and ε∞ found by perturbation theory with r²SCAN.", "The sums over the modes are given whether or not the crystal survives to each temperature, and leave out anharmonicity and thermal expansion.", "An instability between the calculated wavevectors could be missed, as could a weak one to a uniform strain.", "The Debye temperature is that of a Debye spectrum with the same mean frequency, and can lie far from the usual one, which rests on the sound waves.", "A negative frequency is an imaginary one.", "Wavevectors q are in the reciprocal axes of the conventional cell.", "The remaining notes are on the crystal's structure and ground state.", "A measured crystal that otherwise matches it is reported with a distortion to a lower symmetry, which the calculated one lacks.", "The gap in r²SCAN is typically 20 to 30% too narrow, by our tests."], "caution": "Some of these results are doubtful; see the notes after them.", "structure": {"cell": {"a": 5.559, "c": 7.959}, "sites": [["Sr", "4d", 0, 0.5, 0.25], ["Mg", "2a", 0, 0, 0], ["Mo", "2b", 0, 0, 0.5], ["O", "4e", 0, 0, 0.259], ["O", "8h", 0.2239, 0.2946, 0]], "relaxed_in": "r²SCAN", "starting_structure": "a measured one from the Crystallography Open Database"}, "values": {"has_imaginary_modes": false, "highest_frequency_cm-1": 824, "optical_frequencies_at_gamma_cm-1": [33, 33, 136, 136, 137, 137, 143, 160, 162, 242, 242, 263, 308, 308, 310, 380, 386, 386, 450, 450, 450, 561, 567, 626, 626, 628, 823], "frequencies_at_zone_boundary_cm-1": {"q = (1/2, 1/2, 0)": [35, 89, 96, 99, 105, 135, 144, 160, 162, 179, 251, 255, 257, 260, 280, 311, 315, 322, 393, 395, 431, 433, 474, 477, 572, 623, 626, 655, 727, 804], "q = (1/2, 0, 1/2)": [76, 92, 99, 100, 116, 118, 154, 164, 167, 176, 206, 208, 214, 279, 301, 342, 348, 356, 365, 380, 421, 424, 457, 493, 552, 559, 627, 630, 779, 816], "q = (0, 0, 1)": [86, 86, 99, 99, 101, 112, 150, 150, 180, 202, 237, 237, 252, 252, 290, 309, 320, 320, 394, 394, 429, 429, 474, 479, 580, 622, 622, 650, 729, 803]}, "dispersion_cm-1": {"(ζ, 0, 0)": {"ζ = 0": [0, 0, 0, 33, 33, 136, 137, 137, 143, 159, 162, 173, 242, 246, 263, 308, 310, 380, 381, 386, 449, 450, 450, 467, 561, 567, 626, 628, 768, 823], "ζ = 1/2*": [77, 82, 99, 111, 112, 124, 148, 162, 166, 180, 183, 211, 236, 287, 288, 328, 346, 355, 373, 380, 417, 427, 477, 480, 557, 575, 626, 629, 772, 811], "ζ = 1": [86, 86, 99, 99, 101, 112, 150, 150, 180, 202, 237, 237, 252, 252, 290, 309, 320, 320, 394, 394, 429, 429, 474, 479, 580, 622, 622, 650, 729, 803]}, "(ζ, ζ, 0)": {"ζ = 0": [0, 0, 0, 33, 33, 136, 137, 137, 143, 159, 162, 173, 242, 246, 263, 308, 310, 380, 381, 386, 449, 450, 450, 467, 561, 567, 626, 628, 768, 823], "ζ = 1/4*": [-21, 74, 88, 114, 117, 124, 127, 142, 152, 167, 180, 212, 262, 265, 275, 317, 320, 335, 380, 383, 445, 446, 463, 472, 566, 593, 624, 625, 758, 818], "ζ = 1/2": [35, 89, 96, 99, 105, 135, 144, 160, 162, 179, 251, 255, 257, 260, 280, 311, 315, 322, 393, 395, 431, 433, 474, 477, 572, 623, 626, 655, 727, 804]}, "(0, 0, ζ)": {"ζ = 0": [0, 0, 0, 33, 33, 136, 136, 137, 137, 143, 159, 187, 242, 242, 263, 308, 308, 380, 386, 386, 449, 450, 450, 478, 561, 567, 626, 626, 765, 823], "ζ = 1/2*": [70, 70, 106, 109, 109, 123, 145, 145, 155, 155, 171, 211, 256, 256, 277, 317, 317, 326, 386, 386, 441, 441, 463, 476, 574, 597, 624, 624, 749, 821], "ζ = 1": [86, 86, 99, 99, 101, 112, 150, 150, 180, 202, 237, 237, 252, 252, 290, 309, 320, 320, 394, 394, 429, 429, 474, 479, 580, 622, 622, 650, 729, 803]}}, "density_of_states": {"bin_width_cm-1": 50, "percent_of_modes": [1, 10, 12, 12, 7, 7, 8, 9, 7, 7, 0, 6, 8, 0, 1, 3, 3]}, "mean_frequency_cm-1": 334, "mean_frequency_by_element_cm-1": {"Sr": 124, "Mg": 347, "Mo": 274, "O": 411}, "debye_temperature_of_the_mean_frequency_K": 640, "widest_gap_cm-1": 72, "branch_groups": [{"branches": 15, "range_cm-1": [0, 301], "kinetic_energy_percent": {"O": 46, "Sr": 39, "Mo": 12}}, {"branches": 9, "range_cm-1": [308, 493], "kinetic_energy_percent": {"O": 61, "Mg": 29}}, {"branches": 4, "range_cm-1": [552, 655], "kinetic_energy_percent": {"O": 94}}, {"branches": 1, "range_cm-1": [727, 779], "kinetic_energy_percent": {"O": 90}}, {"branches": 1, "range_cm-1": [802, 824], "kinetic_energy_percent": {"O": 99}}], "zero_point_energy_meV_per_atom": 62.0, "vibrational_free_energy_meV_per_atom": {"50 K": 62, "100 K": 60, "200 K": 49, "298 K": 31, "600 K": -63, "1000 K": -243}, "vibrational_entropy_J_per_K_mol_atoms": {"50 K": 1.6, "100 K": 5.9, "200 K": 14.5, "298 K": 21.6, "600 K": 36.8, "1000 K": 49.0}, "isochoric_heat_capacity_J_per_K_mol_atoms": {"50 K": 3.7, "100 K": 9.0, "200 K": 16.0, "298 K": 19.6, "600 K": 23.3, "1000 K": 24.3}, "isochoric_specific_heat_at_298_K_J_per_g_K": 0.501, "mean_on_site_force_constant_N_per_m": {"Sr": 98, "Mg": 183, "Mo": 584, "O": 199}, "rms_displacement_along_one_axis_at_298_K_Å": null, "rms_displacement_along_one_axis_at_0_K_Å": null, "rms_displacement_by_axis_at_298_K_Å": null}, "ground_state": {"method": "r²SCAN", "program": "dft", "energy_above_hull_meV_per_atom": 0, "magnetic_order": "none"}, "notes_on_the_results": {"notes": ["No mode is imaginary at the wavevectors that were calculated. Between them the interpolation dips to 26i cm⁻¹ in a few modes, which is probably its own error. Calculated directly at q = (1/5, 1/5, 0), where it gave 25i, the lowest mode is 23 cm⁻¹.", "The optical frequencies at Γ are without the shift of the longitudinal modes, which takes none above the highest.", "The zone's boundary is listed only where a wave doubles the cell. The softest mode there has 75% of its kinetic energy on O and 25% on Sr. O moves furthest.", "The displacements are unsettled and may be far off, and the sums at 50 to 200 K are less sure than the rest, since they rest on the longest waves, which the interpolation makes too soft.", "The dispersion's lines are in the reciprocal axes of the conventional cell, and run from Γ up to the wave that doubles the primitive cell. A point with * is interpolated, which is least sure for the lowest branches, and can make a real mode imaginary. At ζ = 0 the longitudinal modes have their shift for that direction. Here the interpolation may well make the lowest modes too soft.", "The remaining notes are on the crystal's structure and ground state.", "The crystal's relaxation began in space group P-1 with 10 atoms in the primitive cell, and ended within 0.03 Å of the higher symmetry of space group I4/m."]}, "run_times": {"this_property": ["r²SCAN single point, 14 runs (10 atoms): from 9 s (128 k-points) to 21 s (160 k-points) on 4 vCPUs (AMD EPYC), summing to 3.5 min.", "r²SCAN single point, 42 runs: from 9 s (20 atoms, 64 k-points) to 51 s (50 atoms, 32 k-points) on 16 vCPUs (AMD EPYC), summing to 13 min.", "r²SCAN DFPT permittivity and Born charges with their ground state (10 atoms, 5×5×5 k-mesh, further k-points of its own for the field's response): 16 s on 16 vCPUs (AMD EPYC).", "phonopy, phonon spectrum and thermal properties from given force constants (10 atoms): 6 s on 4 vCPUs (AMD EPYC).", "phonopy, phonon density of states from given force constants (10 atoms): 4 s on 4 vCPUs (AMD EPYC).", "phonopy, phonon dispersion from given force constants (10 atoms): 2 s on 4 vCPUs (AMD EPYC).", "Together these used 3.8 vCPU-hours."]}}